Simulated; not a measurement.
{"formula": "BaW3O9", "space_group": "Pmma", "property": "magnetic ground state among collinear orders", "method": {"name": "r²SCAN+U (U = 3 eV on W)", "program": "dft", "known_error": "On oxides and halides with a U in our tests, it told rightly whether a magnet has a net moment or is an antiferromagnet in 158 of 184, missed measured ordered moments by 0.3 μB on average, and gave an order to 10 of 11 that really have none. Its competing phases and elements may have used any of our builds. Put on one zero, their energies agreed within 0.13 meV per atom in nine of ten, but about one magnetic run in fifty ended in another state."}, "notes": ["The moments are spins alone, and a site's is that within a sphere whose radius is about 0.4 of its atom's shortest bond. That holds only a third to three quarters of a 4d or 5d ion's spin.", "A label such as W1 counts that element's sites, in the structure's order.", "The values with spin–orbit coupling rest on a further run, with no atom moved and the spins started along c. All the others leave it out.", "The magnetic orders were compared without spin–orbit coupling, which is strong on W, and can change which is lowest.", "A U can give moments to a compound with one d electron that really has none, as it does the metal SrVO₃, and VO₂, whose ions really pair."], "caution": "Some of these results are doubtful; see the notes after them.", "values": {"magnetic_order": "antiferromagnetic", "kind_of_order_is_decided_in_this_method": true, "net_moment_μB_per_formula_unit": 0.0, "site_moments_μB": {"W1": [0.57, -0.57], "O1": [0.08, -0.08], "O5": [0.03, -0.03]}, "with_spin_orbit": {"sizes_of_spin_moments_μB": {"W": {"from": 0.01, "to": 0.55}}}, "without_it_on_the_same_k_points": {"sizes_of_spin_moments_μB": {"W": {"from": 0.0, "to": 0.58}}}, "list_of_orders": [{"order": "the ground state's order (spins opposed in none of the W1–W1 pairs at 3.84 Å, all at 5.80 Å and none at 8.23 Å)", "energy_meV_per_magnetic_atom": -38}, {"order": "spins opposed in none of the W1–W1 pairs at 3.84 Å, all at 5.80 Å and all at 8.23 Å", "energy_meV_per_magnetic_atom": -33}, {"order": "parallel spins", "energy_meV_per_magnetic_atom": 0}, {"order": "spins opposed in none of the W1–W1 pairs at 3.84 Å, none at 5.80 Å and all at 8.23 Å", "energy_meV_per_magnetic_atom": 14.1}, {"order": "spins opposed in all of the W1–W1 pairs at 3.84 Å, all at 5.80 Å and none at 8.23 Å (0.4 μB on W)", "energy_meV_per_magnetic_atom": 21}]}, "structure": {"cell": {"a": 7.684, "b": 5.797, "c": 8.218}, "sites": [["Ba", "2e", 0.25, 0, 0.3853], ["W", "2a", 0, 0, 0], ["W", "4j", 0.0038, 0.5, 0.6946], ["O", "2e", 0.25, 0, 0.0041], ["O", "2f", 0.25, 0.5, 0.3159], ["O", "2f", 0.25, 0.5, 0.6899], ["O", "4h", 0, 0.2875, 0.5], ["O", "8l", 0.0032, 0.2473, 0.1697]], "relaxed_in": "r²SCAN+U (U = 3 eV on W)", "starting_structure": "a calculated one from the Alexandria database"}, "ground_state": {"method": "r²SCAN+U", "program": "dft", "energy_above_hull_meV_per_atom": 7}, "notes_on_the_results": {"notes": ["By their coarse meshes of k-points, the list's energies can be several meV off.", "The crystal's relaxation began in space group P2/m with 26 atoms in the primitive cell, and ended within 0.03 Å of the higher symmetry of space group Pmma.", "Spins are parallel out to 3.84 Å, and opposed in all of the W1–W1 pairs at 5.80 Å and in all at 6.95 Å. The spins form alternating (010) layers, 5.8 Å apart. The pairs that O bridges at over 140° are W–O–W at 3.84 Å (178°), all parallel.", "This is the lowest state found from 14 collinear starts. The list's distances and energies, per magnetic atom, are from rougher runs with fewer k-points, on the structure relaxed from parallel spins. With the two compared states relaxed and with the full k-points, this state lies 58 meV per magnetic atom below parallel spins. The list leaves out further states, from +22 up. The atoms that count as magnetic here are 1/3 of the W.", "The electrons with a U may settle in several states, and this is the lowest that a search found in this cell.", "The crystal comes out as a metal with its U, which suits insulators: a U favours moments, and an order of charges or orbitals that would open a gap can be missed."]}}